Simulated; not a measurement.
{"formula": "Ca2CdUS6", "space_group": "R3", "property": "Bader charges", "method": {"name": "r²SCAN+rVV10, with Bader's analysis of the density", "program": "our DFT code", "known_error": "In our tests on over 100 crystals, our DFT code's and VASP's mean charges of an element differed by 0.01 e in the median, and by about 0.3 e at most, in perchlorates, where our DFT code's match a calculation with all the electrons."}, "notes": ["A Bader charge is not an oxidation state: in a salt it's usually smaller, and in an alloy it also counts how the atoms share the space.", "Our own script averages the atoms' charges, and gives any maximum of the density on a bond between two like atoms of a non-metal or metalloid to those atoms.", "The values leave out spin–orbit coupling.", "The remaining notes are on the crystal's structure and ground state.", "The gap in r²SCAN+rVV10 is typically 20 to 30% too narrow, by our tests.", "With spin–orbit coupling a gap in r²SCAN+rVV10 is usually too narrow, so it needn't be nearer the real one than the gap without."], "structure": {"cell": {"a": 6.858, "c": 17.942}, "sites": [["Ca", "3a", 0, 0, 0], ["Ca", "3a", 0, 0, 0.4895], ["Cd", "3a", 0, 0, 0.205], ["U", "3a", 0, 0, 0.6947], ["S", "9b", 0.0002, 0.385, 0.4385], ["S", "9b", 0.0532, 0.6923, 0.2731]], "relaxed_in": "r²SCAN+rVV10", "starting_structure": "a calculated one from the Alexandria database"}, "values": {"mean_charges_e": {"Ca": 1.54, "Cd": 1.04, "U": 2.19, "S": -1.05}, "mean_basin_volumes_Å3": {"Ca": 13.9, "Cd": 16.9, "U": 17.3, "S": 30.3}}, "ground_state": {"method": "r²SCAN+rVV10", "program": "our DFT code", "energy_above_hull_meV_per_atom": 119, "magnetic_order": "none"}, "run_times": {"this_property": ["Our DFT code, r²SCAN+rVV10 single point with Bader charges (10 atoms, 196 k-points): 21 s on 4 vCPUs (AMD EPYC)."]}}